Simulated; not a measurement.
{"formula": "DyCrTeO6", "space_group": "P-31c", "property": "band gap", "method": {"name": "HSE06, without phonons or spin–orbit coupling, but for the values that name the coupling", "program": "our DFT code", "known_error": "In our tests on 44 magnetic insulators of 3d metals, HSE06 missed the measured gap, mostly an edge of absorption, by 0.7 eV on average, and was usually too wide."}, "notes": ["Whether the gap is direct is judged in the zone of the magnetic cell, which is twice as large as the crystal's primitive cell and folds its bands.", "Real 4f levels can lie within the gap, and absorb light below it.", "Excitations within a partly filled d shell can absorb light far below this gap.", "That is with the moments along c, and is only an estimate, since a magnet's band edges may be other states in the two methods.", "The remaining notes are on the crystal's structure and ground state.", "Dy is calculated as trivalent, with its 4f electrons held in the core, so their moment and levels are left out. Its PAW file is pslibrary's, regenerated with an added f projector that was set by agreement with VASP.", "The ground state's values with spin–orbit coupling are our DFT code's without it, plus the changes that VASP finds in r²SCAN+U, since our DFT code can't add it with our PAW files that hold 4f electrons in the core.", "r²SCAN+U can choose the wrong magnetic order, or give one to a crystal that really has none."], "caution": "The crystal's structure or ground state is in some doubt; see the notes after the results.", "structure": {"cell": {"a": 5.119, "c": 9.716}, "sites": [["Dy", "2b", 0, 0, 0], ["Cr", "2c", "1/3", "2/3", 0.25], ["Te", "2d", "2/3", "1/3", 0.25], ["O", "12i", 0.009, 0.3653, 0.6401]], "relaxed_in": "r²SCAN+U (U = 1 eV on Cr)", "starting_structure": "a calculated one from the Materials Project"}, "values": {"band_gap_eV": 4.48, "gap_type": "indirect", "least_direct_gap_eV": 4.66, "band_gap_with_spin_orbit_eV": 4.48, "sizes_of_the_largest_moments_within_atomic_spheres_μB": {"Cr": 2.45}}, "ground_state": {"method": "r²SCAN+U", "program": "our DFT code", "energy_above_hull_meV_per_atom": 0, "band_gap_eV": 3.2, "band_gap_with_spin_orbit_eV": 3.19, "magnetic_order_without_4f_moments": "antiferromagnetic"}, "notes_on_the_results": {"notes": ["Spin–orbit coupling doesn't change the gap in VASP's r²SCAN+U on this structure, and so is taken not to change HSE06's.", "The remaining notes are on the crystal's structure and ground state.", "Learned potentials relaxed some other structures of this formula and put them higher, and DFT didn't calculate them, so one may still be lower."]}, "run_times": {"this_property": ["Our DFT code, HSE06 single point with band energies (36 atoms, 18 k-points, bands at 6 k-points, spin-polarised): 17 min on 16 vCPUs (AMD EPYC)."]}}